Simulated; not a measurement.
{"formula": "Cu2Sn", "space_group": "Fd-3m", "property": "plasma frequency and Fermi velocity", "method": {"name": "r²SCAN", "program": "The DFT code and BoltzTraP2 26.3.1", "known_error": "In our tests on 28 metals, its plasma frequencies missed the measured ones by 13% in the median and were mostly too high, most of all in the magnets Fe and FeSn, at 1.7 and 2.6 times the measured."}, "notes": ["BoltzTraP2 interpolated the bands from 511 irreducible k-points. The sums over the Fermi surface are at 300 K, without spin–orbit coupling. The plasma frequency is Drude's, unscreened. All electrons are taken to have one mean free path λ, which isn't calculated. Correlations that make electrons heavier are left out.", "The remaining notes are on the crystal's structure and ground state.", "r²SCAN puts grey tin, the reference for Sn, about 0.1 eV per atom too far below white tin, the metal (against the real difference in Mehl et al., arXiv:2010.07168). So a metal's formation energy can be about 0.1 eV too high for each Sn atom, as our fit to measured intermetallics also finds, with a wide scatter. That changes its energy above the hull only where elemental Sn is a competing phase."], "caution": "The crystal's structure or ground state is in some doubt; see the notes after the results.", "values": {"plasma_frequency_eV": 7.32, "rms_fermi_velocity_1e5_m_per_s": 10.2, "resistivity_times_mean_free_path_1e-16_ohm_m2": 9.99}, "structure": {"origin_choice": 2, "cell": {"a": 7.168}, "sites": [["Cu", "16c", 0, 0, 0], ["Sn", "8b", 0.375, 0.375, 0.375]], "relaxed_in": "r²SCAN", "starting_structure": "a calculated one from the Open Quantum Materials Database"}, "ground_state": {"method": "r²SCAN", "program": "dft", "energy_above_hull_meV_per_atom": 109, "magnetic_order": "none"}, "notes_on_the_results": {"notes": ["On their own k-mesh, these sums have 0.30 states per eV and atom at the Fermi level.", "The remaining notes are on the crystal's structure and ground state.", "Another structure of this formula, one from Alexandria in space group P4/nmm, lies 69 meV per atom below the crystal."]}, "run_times": {"this_property": ["r²SCAN single point with band energies, 6 runs (6 atoms, 8×8×8 k-mesh): from 9 s (bands at 35 k-points) to 33 s (bands at 320 k-points) on 4 vCPUs (Intel Xeon), summing to 2.2 min.", "r²SCAN single point with band energies (6 atoms, 8×8×8 k-mesh, bands at 511 k-points): 6 s on 16 vCPUs (AMD EPYC).", "BoltzTraP2, band interpolation and Boltzmann transport, 4 runs (6 atoms, 5 bands): from 12 s (84 irreducible k-points) to 18 s (511 irreducible k-points) on 4 vCPUs (AMD EPYC), summing to 59 s.", "Together these used 14 vCPU-minutes."]}}